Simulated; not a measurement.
{"formula": "Mg2Pd3Zn3", "space_group": "Pmmm", "property": "Bader charges", "method": {"name": "r²SCAN, with Bader's analysis of the density", "program": "our DFT code", "known_error": "In our tests on over 100 crystals, our DFT code's and VASP's mean charges of an element differed by 0.01 e in the median, and by about 0.3 e at most, in perchlorates, where our DFT code's match a calculation with all the electrons."}, "notes": ["Sites are numbered by element in the order of the structure's list, and are given only where an element's atoms differ by 0.05 e or more.", "A Bader charge is not an oxidation state: in a salt it's usually smaller, and in an alloy it also counts how the atoms share the space.", "Our own script averages the atoms' charges, and gives any maximum of the density on a bond between two like atoms of a non-metal or metalloid to those atoms.", "Electrons between the atoms, as in an electride, count as an atom's unless the density has a maximum there."], "values": {"mean_charges_e": {"Mg": 1.6, "Pd": -1.05, "Zn": -0.02}, "charges_of_unlike_sites_e": {"Pd1": -0.95, "Pd2": -1.17, "Pd3": -1.02, "Zn1": -0.31, "Zn2": 0.13}, "mean_basin_volumes_Å3": {"Mg": 5.3, "Pd": 21.1, "Zn": 15.0}}, "structure": {"cell": {"a": 4.123, "b": 4.184, "c": 6.903}, "sites": [["Mg", "2q", 0, 0, 0.243], ["Pd", "1b", 0.5, 0, 0], ["Pd", "1d", 0.5, 0, 0.5], ["Pd", "1e", 0, 0.5, 0], ["Zn", "1g", 0, 0.5, 0.5], ["Zn", "2t", 0.5, 0.5, 0.2444]], "relaxed_in": "r²SCAN", "starting_structure": "a calculated one from the Alexandria database"}, "ground_state": {"method": "r²SCAN", "program": "our DFT code", "energy_above_hull_meV_per_atom": 55, "magnetic_order": "none"}, "run_times": {"this_property": ["Our DFT code, r²SCAN single point with Bader charges (8 atoms, 720 k-points): 33 s on 4 vCPUs (AMD EPYC)."]}}